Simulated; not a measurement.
{"formula": "ZrGeTe4", "space_group": "Cmc2_1", "property": "relaxed structure and ground state", "method": {"name": "RPBE", "program": "dft", "in_general": "The crystal is relaxed with density functional theory in a plane-wave PAW code, using RPBE, a GGA functional, with spin. DFT starts from a learned potential's guess (PET-MAD or PET-OMat) where that lies near the starting structure, and from the starting structure too where the guess goes far. A few collinear magnetic orders are tried wherever a moment survives, and the relaxation keeps the starting symmetry unless such an order lowers it. All this is at 0 K, for perfectly ordered crystals, without zero-point energy, spin–orbit coupling, a Hubbard U or long-range dispersion forces.", "caveats": ["Spin–orbit coupling, which is left out, may narrow this gap. In our tests on 257 tellurides, pooled over methods from PBE and r²SCAN to hybrids and G₀W₀, it took 0.2 eV off the gap in the median, and up to 0.6."]}, "caution": "Some of these results are doubtful; see the notes after them.", "structure": {"cell": {"a": 4.071, "b": 21.758, "c": 11.284}, "sites": [["Zr", "4a", 0, 0.1756, 0], ["Ge", "4a", 0, 0.2662, 0.1924], ["Te", "4a", 0, 0.1515, 0.727], ["Te", "4a", 0, 0.231, 0.4261], ["Te", "4a", 0, 0.3662, 0.6826], ["Te", "4a", 0, 0.4244, 0.4658]], "relaxed_in": "RPBE", "starting_structure": "a measured one from the Crystallography Open Database", "before_relaxation": {"space_group": "Cmc2_1", "cell": {"a": 3.979, "b": 15.93, "c": 10.996}, "sites": [["Zr", "4a", 0, 0.1516, 0], ["Ge", "4a", 0, 0.2722, 0.1904], ["Te", "4a", 0, 0.1187, 0.7267], ["Te", "4a", 0, 0.221, 0.4236], ["Te", "4a", 0, 0.4, 0.6875], ["Te", "4a", 0, 0.4846, 0.4709]]}}, "values": {"volume_Å3_per_atom": 41.65, "density_g_per_cm3": 4.48, "formation_energy_eV_per_atom": -0.532, "band_gap_eV": 0.75, "least_direct_gap_eV": 0.77, "magnetic_order": "none"}, "measured": ["The calculation began from the structure of COD 2215468 (Lee et al., Acta Crystallographica E, 2007, doi:10.1107/S1600536807045862)."], "notes_on_the_results": {"notes": ["Relaxed ZrGeTe₄: space group Cmc2_1, 12 atoms in the primitive cell, 41.65 Å³ per atom, 4.48 g/cm³", "Neighbours: Zr has 1 Ge at 2.93 Å and 7 Te at 2.99 to 3.12 Å. Ge has 3 Te (2 at 2.74 and 1 at 2.75 Å) and 1 Zr at 2.93 Å [GeTe₃, with angles of 93 and 96°]. Te1 has 2 Ge at 2.74 Å (96° apart) and 1 Zr at 3.12 Å. Te2 has 1 Ge at 2.75 Å and 2 Zr at 2.99 Å. Te3 has 1 Te at 2.75 Å and 2 Zr at 3.04 Å. Te4 has 1 Te at 2.75 Å and 2 Zr at 3.00 Å.", "The strongest bonds, judged by their lengths, form layers, and the shortest contact between those is Te–Te at 5.57 Å.", "DFT ends in this structure both from the starting structure and from a learned potential's guess.", "Formation energy: −0.532 eV per atom, from hcp Zr (space group P6_3/mmc), Ge (space group Fd-3m) and trigonal Te (space group P3_121).", "Magnetism: no moments survive from a start with parallel spins.", "Band gap (RPBE): 0.75 eV, indirect, from the zone-boundary point k = (0, 1, 0) to a point near k = (0, 0, 0.46). The least direct gap is 0.77 eV, at the zone-boundary point k = (0, 1, 0). Spin–orbit coupling, which is left out, may narrow this gap. In our tests on 257 tellurides, pooled over methods from PBE and r²SCAN to hybrids and G₀W₀, it took 0.2 eV off the gap in the median, and up to 0.6. Here k is in the reciprocal axes of the conventional cell."], "on_the_method": {"caveats": ["Its layers, chains or molecules are all but unbound in this functional, so its volume probably depends on where the relaxation stopped."]}}, "run_times": {"this_calculation": ["RPBE single point, 4 runs (12 atoms): from 19 s (24 k-points, spin-polarised) to 47 s (80 k-points) on 4 vCPUs, summing to 2.0 min.", "RPBE relaxation, 5 runs (12 atoms): from 25 s (20 k-points, 2 steps) to 94 s (81 k-points, 12 steps) on 4 vCPUs, summing to 4.3 min.", "RPBE relaxation (12 atoms, 80 k-points, 2 steps): 15 s on 16 vCPUs (AMD EPYC).", "RPBE single point with band energies (12 atoms, 80 k-points, bands at 69 k-points): 26 s on 16 vCPUs (AMD EPYC).", "RPBE single point with band energies, 2 runs (12 atoms, 80 k-points): 43 s (bands at 7 k-points) and 45 s (bands at 15 k-points) on 4 vCPUs (Intel Xeon).", "Together these used 42 vCPU-minutes."]}}